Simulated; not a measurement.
{"step": "NbF5* → NbF4* + F*", "covered_by": "Si*, 21 in the cell, or 13.7 a nm²", "face": "NbSi₂(10-12)", "about": "Part of a network of reactions for the thermal atomic layer deposition of NbSi2 on itself. The slab was cut from the crystal at rev-vdW-DF2's lattice (a = 4.810, c = 6.607 Å), and is 7.6 Å thick, with its lowest 52% of atoms held and Si outermost. In rev-vdW-DF2 it had the lowest surface energy, by only 1 to 3%, of 24 endings of 6 low-index faces that aren't polar, each in its smallest cell, at chemical potentials midway between those of the film's equilibria with its two neighbouring solids. In rev-vdW-DF2's tests of this slab with Cl, CO and an adatom, a finer k-mesh than the energies' moved an energy of adsorption by up to 0.006 eV (0.5%), a wider cell (where the site was the same) by 0.01 eV (1.0%), and more held layers by 0.03 eV (2.5%), where the percentages are of those energies' mean size.", "method": "Plane-wave PAW DFT in our DFT code. rev-vdW-DF2 made the structures and vibrations, from starts that learned potentials proposed, and r²SCAN+rVV10, optB88-vdW and RPBE are single points on those structures. optB88-vdW is close kin to rev-vdW-DF2, so their agreement shows little. RPBE has no dispersion, so it binds large fragments too weakly, to the slab and to each other. A star marks what is adsorbed. Energies are electronic, with no zero-point energy unless they say so. PET-MAD ran with D3 dispersion. The slab is Nb27Si60, with its lowest 45 atoms held, in a cell of 1.53 nm² by 27.5 Å, with a dipole correction. Its k-mesh is 2×2 shifted for structures and 3×3 shifted for energies, which are extrapolated from a Gaussian smearing of 0.2 eV. Each energy had a search for lower electronic states. rev-vdW-DF2's also tested for a magnet, and the other methods have spin only where it found one. In a bond or a structure the slab's atoms are marked (s) and the layer's (l), and z is from the slab's highest atom under the layer alone. Atoms count as bonded within 1.22 times the sum of their covalent radii plus 0.1 Å, and hollows of different stacking aren't told apart. Wavenumbers are with the slab held still, so by the reduced mass the stretch of a bond to one of its atoms is too low, by up to about half where that atom is much the lighter. The layer is held still too, so the stretch of a heavy atom's bond to one of its light atoms can be several times too low. The layer serves as the surface. Its atoms stay near their places in the lowest arrangement found in which all touch the slab, and none of the slab's moves by over about 1.8 Å. Each energy is taken against that layer alone. Whatever the equation names is added to the whole layer. Whether such a layer would form, or last at a process's temperature, isn't tested here. Each reactant and product is at its lowest found, in a cell of its own with the whole layer.", "the_layer_alone_in_rev-vdW-DF2": {"copies_by_their_bonds": {"Si to 1 Nb and 1 Si": 9, "Si to 1 Si": 4, "Si to 2 Nb and 2 Si": 2, "Si to 1 Nb and 3 Si": 2, "Si to 1 Nb and 2 Si": 2, "Si to 2 Nb and 1 Si": 1, "Si to 2 Si": 1}, "contacts_of_bonding_length_between_copies": {"Si–Si": 29}}, "search": "The learned potential PET-MAD began 18 scans and 40 guesses with the bonds half made, and refined the lowest. DFT tried 3 of its lowest paths, and a lower one may exist. Moves between sites are taken to be faster than the step.", "known_errors": ["Against 15 barriers of small molecules on Ru, Rh, Ir and NiAl, derived from measurements (three are those of functionals that match molecular beams, one of them RPBE), the mean absolute error was 0.41 eV (46% of the mean size) in rev-vdW-DF2, 0.50 (55%) in r²SCAN+rVV10, 0.35 (39%) in optB88-vdW and 0.16 (18%) in RPBE. On average rev-vdW-DF2 put the 7 from the gas 0.56 eV (77%) too low, the 5 splittings on the surface 0.29 eV (31%) too low and the 3 recombinations 0.28 eV (22%) too high. In rev-vdW-DF2, 29 differences between them of over 0.2 eV (0.87 on average) were 58% off, and 86% had the right sign. So rev-vdW-DF2 missed our pass mark (0.2 eV and 25%, with differences under 50% off and 85% right in sign). RPBE met it. Trends between faces are barely tested. No measured case had a halogen, a precursor or a large ligand, or was on Mo or a silicide.", "In all 26 whole reactions that were checked against tabulated enthalpies (of metal halides, carbonyls and RuO₄), all four methods put the way from the gaseous precursor to the film too far uphill, by a mean 1.6 to 1.9 eV a molecule (47% to 57% of the mean size). Their spread doesn't show this error, and how it's shared among the steps is unknown.", "That check is of clean faces. Among spectators only two values were checked, water's binding among O on Ru and CO's barrier to burning among O on Rh (with 0.44 of a layer, against the measured 0.5), and the mean absolute error was 0.18 eV (20% of the mean size) in rev-vdW-DF2, 0.33 (37%) in r²SCAN+rVV10, 0.18 (21%) in optB88-vdW and 0.27 (30%) in RPBE. These are too few for a pass.", "A lower arrangement may exist. A fragment that is no step's reactant has seldom had such a start.", "Of 161 random states and tops on covered faces, a search twice as long from another seed found one lower by over 0.1 eV for 29 (18%), by 1.12 eV at most, and only a higher one for 25. It found one for 1 of the 2 that had none.", "In 14 random cases with no spin in the narrower cells, VASP's r²SCAN+rVV10 gave the saddles' heights over their two ends within 0.008 eV of this program's on average (1.0% of their mean size), and 0.04 eV at worst."], "outcome": "The top is a saddle that was converged on DFT's forces, with a negative curvature along its mode. DFT relaxations from its two sides gave the structures before and after it. Those could stop at 0.05 eV/Å, so either may be a shelf and no true minimum.", "top_above_the_reactants_eV": {"covered": {"rev-vdW-DF2": 0.03, "r²SCAN+rVV10": 0.03, "optB88-vdW": 0.02, "RPBE": -0.04, "range": "0.07 eV, of values near zero (0.01 eV without RPBE)"}, "clean": {"rev-vdW-DF2": 0.01, "r²SCAN+rVV10": 0.03, "optB88-vdW": 0.01, "RPBE": -0.03}}, "top_above_the_free_molecule_eV": {"covered": {"rev-vdW-DF2": -0.79, "r²SCAN+rVV10": -1.06, "optB88-vdW": -0.94, "RPBE": -0.25, "range": "0.81 eV, 107% of their mean size (0.27 eV without RPBE)", "signs": "agree"}, "clean": {"rev-vdW-DF2": -0.7, "r²SCAN+rVV10": -0.99, "optB88-vdW": -0.77, "RPBE": 0.63}}, "rise_of_the_top_from_the_clean_face_eV": {"rev-vdW-DF2": -0.09, "r²SCAN+rVV10": -0.08, "optB88-vdW": -0.17, "RPBE": -0.88, "range": "0.80 eV, 262% of their mean size (0.09 eV without RPBE)", "signs": "agree"}, "rates": {"about": "By transition-state theory, at kT/h over the highest in free energy of the top and the two sides, with no tunnelling, diffusion or count of equivalent paths. Where two fragments meet, a constant is per site, and is to be multiplied by both coverages. The adsorbate's atoms vibrate harmonically on a rigid slab, with imaginary modes and those under 50 cm⁻¹ raised to that, which understates the entropy of what is loosely bound. They leave out the layer's own vibrations and the entropy of its arrangements. The products apart have no energy here, so no rise to them is counted.", "°C": [200, 300, 400], "forward": {"rev-vdW-DF2_zero_point_change_to_the_top_eV": -0.01, "rev-vdW-DF2_prefactor_over_the_top_at_300_°C_per_s": "2.6e+12", "log10_rate_constant_per_s": {"rev-vdW-DF2": [12.1, 12.2, 12.2], "r²SCAN+rVV10": [12.1, 12.2, 12.2], "optB88-vdW": [12.2, 12.2, 12.3], "RPBE": [12.8, 12.8, 12.7], "range": [0.7, 0.6, 0.5], "range_without_RPBE": [0.1, 0.0, 0.1]}}, "from_the_gas": {"about": "Of an ideal gas that is trapped at every collision, and then either leaves or takes this step, on 15 sites a nm².", "collisions_per_site_and_s_at_10_Pa": [5900.0, 5400.0, 4900.0], "log10_chance_per_collision": {"rev-vdW-DF2": [0.0, 0.0, 0.0], "r²SCAN+rVV10": [0.0, 0.0, 0.0], "optB88-vdW": [0.0, 0.0, 0.0], "RPBE": [-2.0, -2.3, -2.4], "range": [2.0, 2.3, 2.4], "range_without_RPBE": [0.0, 0.0, 0.0]}}}, "in_rev-vdW-DF2": {"apart": {"NbF5*": "Nb to 1 Si; F to 1 Si", "F*": "F to 1 Si"}, "along_the_path": {"before": {"eV_against_the_top_on_the_structures_mesh": -0.03, "parting_Nb1–F3_Å": 2.38, "bonded": "Nb to 1 Si; F to 1 Si"}, "top": {"eV_against_the_top_on_the_structures_mesh": 0.0, "parting_Nb1–F3_Å": 2.85, "bonded": "Nb to 1 Si; F to 1 Si"}, "after": {"eV_against_the_top_on_the_structures_mesh": -0.08, "parting_Nb1–F3_Å": 3.8, "bonded": "Nb to 1 Si; F to 1 Si"}}, "at_the_top": {"bonds_to_the_slab_Å": {"Nb1–Si(l)": [2.71], "F3–Si(l)": [1.67]}, "own_bonds_Å": {"Nb1–F2": 1.88, "Nb1–F4": 1.86, "Nb1–F5": 1.89, "Nb1–F6": 1.85}, "bader_charge_e": -0.76, "bader_charges_e": {"Nb1": 2.55, "F2": -0.63, "F3": -0.86, "F4": -0.59, "F5": -0.64, "F6": -0.6}, "work_function_eV": {"the_layer_alone": 4.68, "with_it": 4.89}, "wavenumbers_cm-1": "30i 18 31 78 102 113 120 144 157 189 206 216 221 547 615 656 664 701", "structure_Å": "Nb1 0.00 0.00 4.90; F2 -0.58 1.79 4.88; F3 -2.74 -0.47 4.29; F4 -1.01 -0.45 6.40; F5 0.18 -1.80 4.35; F6 1.81 0.35 5.09; Si(l) -0.64 0.20 2.28; Si(l) -2.76 -0.80 2.65"}}, "notes": ["Where a top lies below the reactants or the products, the barrier is only the rise to the higher of those."], "doubts": ["Some of these results are doubtful; see the notes after them."], "notes_on_the_results": {"doubts": ["In NbF5* one Nb–F bond is 2.38 Å, against another's 1.85, so that ligand has nearly left.", "In NbF5* on the clean face one Nb–F bond is 2.40 Å, against another's 1.89, so that ligand has nearly left.", "F* moves distant atoms of the slab or the layer by up to 0.45 Å, so its energy may include a change of the face itself."]}, "run_times": ["a search for a fragment's layers with the learned potential PET-MAD (120 atoms): 4,608 s on 16 vCPUs (AMD EPYC).", "anneals by molecular dynamics, and relaxations with a learned potential, and not DFT (108 atoms): 109 s on one shared H100.", "relaxations with a learned potential, and not DFT (108 atoms): 1 s on one shared H100.", "rev-vdW-DF2 relaxation of a slab in our DFT code, 5 runs (108 atoms): 69 to 104 s each on 16 vCPUs (AMD EPYC).", "rev-vdW-DF2 single point on a slab in our DFT code, with a search for lower electronic states, 4 runs (108 to 114 atoms): 25 to 479 s each on 16 vCPUs (AMD EPYC, Intel Xeon).", "a search for a fragment's poses with the learned potential PET-MAD (114 atoms): 1,185 s on 16 vCPUs (AMD EPYC).", "a search for a step's saddles with the learned potential PET-MAD (114 atoms): 1,059 s on 16 vCPUs (AMD EPYC).", "rev-vdW-DF2 search for a saddle and its ends in our DFT code, with the learned potential PET-MAD choosing the steps (114 atoms): 847 s on 16 vCPUs (AMD EPYC).", "r²SCAN+rVV10 single point on a slab in our DFT code, with a search for lower electronic states, 2 runs (108 to 114 atoms): 491 to 526 s each on 16 vCPUs (Intel Xeon).", "optB88-vdW single point on a slab in our DFT code, with a search for lower electronic states, 2 runs (108 to 114 atoms): 115 to 140 s each on 16 vCPUs (Intel Xeon).", "RPBE single point on a slab in our DFT code, with a search for lower electronic states, 2 runs (108 to 114 atoms): 109 to 140 s each on 16 vCPUs (Intel Xeon).", "rev-vdW-DF2 force constants of an adsorbate by finite differences in our DFT code (114 atoms): 481 s on 16 vCPUs (AMD EPYC)."]}